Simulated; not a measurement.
{"formula": "Ba3Mg2Sb4", "space_group": "C2/m", "property": "Seebeck coefficient against doping and temperature", "of": {"carriers": "holes"}, "method": {"name": "Boltzmann equation at a constant relaxation time, on HSE06's bands with spin–orbit coupling, as our own script fitted them to its levels and r²SCAN's", "program": "The DFT code and BoltzTraP2 26.3.1", "known_error": "In our tests on five undoped semimetals at 300 K, it had the wrong sign in two, and missed the measured coefficients by 8 to 79 μV/K, while it gave another, Fe₂VAl, a false gap of about 1 eV. In later tests with the DFT code on ScAs and WSi₂, whose bands overlap by over 1 eV, it had the right signs, and missed their small coefficients by up to 7 μV/K. In our tests on 16 doped crystals with gaps under 1 eV in r²SCAN, it missed 66 measured coefficients by 20 μV/K in the median, and nine in ten by under 70. Our checks add no k-points between the lines that a note describes, so a value can occasionally be off by several times what they show, above all where many bands cross near an edge, as in a supercell."}, "notes": ["Each mass is that of one parabolic band with as many holes and the same conductivity or Seebeck coefficient. Those are of the holes alone, and count the undoped crystal's own among them.", "While one sign of carrier conducts, the coefficient depends on how the relaxation time changes with energy, and not on its length. The second set of values has scattering in proportion to the density of states, which in doped crystals missed measurements by more, nearly always falling short, and sometimes had the wrong sign. Among undoped semimetals it had the measured sign in CoSi, NbP, NbAs, TaAs and ScAs, but on r²SCAN's bands not in Fe₂VAl.", "Doping only moves the Fermi level in the static crystal's bands, which is crude at 10²¹ per cm³. Phonon drag and polarons are left out, and whether the crystal can be so doped or so heated isn't calculated."], "caution": "Some of these results are doubtful; see the notes after them.", "values": {"net_doping_per_cm3": [1e+18, 1e+19, 1e+20, 1e+21], "seebeck_coefficient_microvolt_per_K": {"300 K": [-16, 3, 74, 10], "600 K": [-17, -8, 59, 27], "900 K": [-24, -18, 33, 46]}, "seebeck_coefficient_with_scattering_by_density_of_states_microvolt_per_K": {"300 K": [1, 17, 63, -32], "600 K": [-13, -6, 39, -31], "900 K": [-31, -28, 4, -24]}, "seebeck_coefficient_by_axis_microvolt_per_K": {"best conducting": {"300 K": [-76, -59, 79, 8], "600 K": [-79, -71, 93, 25], "900 K": [-85, -81, -29, 44]}, "second": {"300 K": [65, 78, 69, 2], "600 K": [71, 77, 18, 10], "900 K": [66, 70, 92, 21]}, "third": {"300 K": [74, 75, 60, 51], "600 K": [109, 107, 93, 101], "900 K": [160, 160, 161, 140]}}, "conductivity_over_relaxation_time_1e18_per_ohm_m_s": {"300 K": [3.9, 3.9, 7.6, 33], "600 K": [7.3, 7.3, 8.8, 32], "900 K": [10, 10, 11, 30]}, "conductivity_over_relaxation_time_by_axis_1e18_per_ohm_m_s": {"best conducting": {"300 K": [6.8, 6.4, 13, 53], "600 K": [13, 13, 13, 51], "900 K": [19, 19, 16, 49]}, "second": {"300 K": [4.6, 4.9, 9.3, 36], "600 K": [8.4, 8.6, 12, 34], "900 K": [12, 12, 15, 31]}, "third": {"300 K": [0.39, 0.41, 0.88, 9.7], "600 K": [0.54, 0.57, 0.88, 9.6], "900 K": [0.71, 0.74, 1.1, 9.8]}}, "undoped_seebeck_coefficient_microvolt_per_K": {"300 K": -18, "600 K": -18, "900 K": -24}, "undoped_seebeck_coefficient_with_scattering_by_density_of_states_microvolt_per_K": {"300 K": -1, "600 K": -14, "900 K": -32}, "undoped_seebeck_coefficient_by_axis_microvolt_per_K": {"best conducting": {"300 K": -78, "600 K": -80, "900 K": -86}, "second": {"300 K": 64, "600 K": 70, "900 K": 65}, "third": {"300 K": 74, "600 K": 109, "900 K": 160}}, "undoped_conductivity_over_relaxation_time_1e18_per_ohm_m_s": {"300 K": 3.9, "600 K": 7.3, "900 K": 10}, "undoped_conductivity_over_relaxation_time_by_axis_1e18_per_ohm_m_s": {"best conducting": {"300 K": 6.8, "600 K": 13, "900 K": 19}, "second": {"300 K": 4.6, "600 K": 8.3, "900 K": 12}, "third": {"300 K": 0.38, "600 K": 0.54, "900 K": 0.71}}, "undoped_carriers_of_each_sign_per_cm3": {"300 K": 2.6e+19, "600 K": 5.1e+19, "900 K": 8.1e+19}, "fermi_level_below_the_valence_band_top_eV": {"300 K": [0.03, 0.03, 0.1, 0.48], "600 K": [0.03, 0.03, 0.1, 0.46], "900 K": [0.03, 0.03, 0.09, 0.43]}, "conductivity_mass_in_electron_masses": {"300 K": [0.41, 0.4, 0.39, 0.86], "600 K": [0.42, 0.42, 0.44, 0.89], "900 K": [0.49, 0.49, 0.51, 0.95]}, "seebeck_mass_in_electron_masses": {"300 K": [0.73, 0.73, 0.65, 0.34], "600 K": [0.6, 0.59, 0.54, 0.46], "900 K": [0.55, 0.55, 0.53, 0.53]}, "highest_power_factor_over_relaxation_time_1e10_W_per_m_K2_s": {"300 K": 4.2, "600 K": null, "900 K": 8.4}, "doping_at_that_power_factor_per_cm3": {"300 K": 1e+20, "600 K": null, "900 K": 5e+20}, "seebeck_coefficient_at_that_power_factor_microvolt_per_K": {"300 K": 76, "600 K": null, "900 K": 65}, "overlap_of_these_bands_eV": 0.04}, "structure": {"cell": {"a": 18.062, "b": 4.847, "c": 7.8, "beta": 112.28}, "sites": [["Ba", "2a", 0, 0, 0], ["Ba", "4i", 0.1403, 0, 0.5727], ["Mg", "4i", 0.3234, 0, 0.024], ["Sb", "4i", 0.2076, 0, 0.1935], ["Sb", "4i", 0.4892, 0, 0.3102]], "relaxed_in": "r²SCAN+rVV10", "starting_structure": "a calculated one from the Open Quantum Materials Database"}, "ground_state": {"method": "r²SCAN+rVV10", "program": "dft", "energy_above_hull_meV_per_atom": 0, "magnetic_order": "none"}, "notes_on_the_results": {"notes": ["The bands are r²SCAN's, corrected by a fit to HSE06's own levels at 48 k-points. Near the edges the fit misses a point that is left out of it by about 17 meV, on average.", "The bands have an overlap of 0.04 eV, against an overlap of 0.06 eV in r²SCAN with spin–orbit coupling. A narrow gap or an overlap can change much with the method, and these results with it. HSE06 was made self-consistent on a thin k-mesh, which can widen a narrow gap by about 0.05 eV.", "Within 0.3 eV of their top, the valence bands have maxima at the zone-boundary point k = (1, 0, −0.5) (one valley). Here k is in the reciprocal axes of the conventional cell. Valleys with a barrier of under 15 meV between them count as one. Where two bands cross, the interpolation can make the crossing look like a valley.", "The sums count the calculated bands' states within 1.2 eV of the band edges, with BoltzTraP2's limit on the Fermi function's argument (fd._FD_XMAX) set to 60. For the second set, our script finds the mean squared velocity at each energy in bins of 0.005 meV, on up to eight randomly shifted k-meshes.", "BoltzTraP2 interpolated the bands from 1,067 k-points that symmetry leaves distinct, and misses further points near the edges by about 1 meV. The crystal's lattice planes lie up to 8.4 Å apart, so each k-point near a band edge was put on a line of 12 across the zone, at right angles to those planes. As a check, the sums were repeated with lines of half as many, and with a Fourier series that is smoother from one line to the next, and on a coarser mesh of the interpolated bands, each time with other random shifts. That changes the given tables of Seebeck coefficients and conductivities by 4% or less, with a coefficient's size taken as at least 86 μV/K and at most 500. Any that it changes by over 5%, or doesn't give, is null, as is an axis's coefficient wherever its conductivity is. So is any mass or power factor that rests on one, or itself changes by over 10%, or whose best doping isn't settled.", "If the real crystal has a gap, even HSE06 may leave it too narrow or closed, since the structure was relaxed without one, which can move the bonds that set it.", "The undoped crystal's own electrons and holes change the coefficient by 10 μV/K or more up to 10²⁰ per cm³ at 300 K, up to 10²⁰ at 600 K and up to 10²⁰ at 900 K, and the second set's often at heavier doping and lower temperature too. Those values, of which some even have their sign reversed, hang on the overlap, and on giving electrons and holes the same relaxation time.", "The undoped values hang on the overlap, and the coefficient above all on the assumption that electrons and holes have the same relaxation time.", "The values without an axis are for grains of all orientations side by side. In so low a symmetry the axes are the conductivity's principal ones, which are found anew at each doping and temperature. It can conduct under 5% as well along the third as it does at best, so the coefficient there is of little use, and a few carriers of the other sign can set it.", "The highest power factor is sought among the dopings of 10¹⁷ to 10²¹ per cm³ that give the coefficient the carriers' own sign, and leave the Fermi level within 0.5 eV of the overlap. At 300 and 900 K its coefficient is under 100 μV/K in size, so the carriers' own conduction of heat would leave a poor thermoelectric.", "The remaining notes are on the crystal's structure and ground state.", "The ground state's bands, in r²SCAN+rVV10, touch or overlap only slightly, and that functional can close a real gap."]}, "run_times": {"this_property": ["r²SCAN single point, 2 runs (9 atoms): 9 s (36 k-points) and 19 s (135 k-points) on 4 vCPUs (AMD EPYC).", "r²SCAN single point (9 atoms, 300 k-points): 13 s on 16 vCPUs (AMD EPYC).", "r²SCAN single point with band energies, 3 runs (9 atoms, 160 k-points): from 8 s (bands at 52 k-points) to 22 s (bands at 238 k-points) on 16 vCPUs (AMD EPYC), summing to 43 s.", "r²SCAN+SOC single point with band energies, 9 runs (9 atoms, 200 k-points): from 21 s (bands at 6 k-points) to 67 s (bands at 128 k-points) on 16 vCPUs (AMD EPYC), summing to 7.6 min.", "Gaussian-process model of a hybrid's correction to the bands, 4 runs: 2 to 3 s each on 4 vCPUs (AMD EPYC), summing to 9 s.", "HSE06+SOC single point with band energies, 3 runs (9 atoms, 15 k-points, light settings): from 83 s (bands at 12 k-points) to 2.0 min (bands at 18 k-points) on 16 vCPUs (AMD EPYC), summing to 4.9 min.", "r²SCAN+SOC single point with band energies, 4 runs (9 atoms, 200 k-points): from 87 s (bands at 124 k-points) to 3.0 min (bands at 125 k-points) on 16 vCPUs (Intel Xeon), summing to 8.3 min.", "BoltzTraP2, band interpolation and Boltzmann transport, 4 runs (9 atoms, 5 bands): from 13 s to 44 s (both of those: 1,067 irreducible k-points) on 4 vCPUs (Intel Xeon), summing to 1.9 min.", "BoltzTraP2, band interpolation and search for valleys (9 atoms, 5 bands, 574 irreducible k-points): 13 s on 4 vCPUs (Intel Xeon).", "Together these used 6.0 vCPU-hours."]}}